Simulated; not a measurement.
{"formula": "Cu4ZrTe4", "space_group": "I-42m", "property": "relaxed structure and formation energy", "method": {"name": "r²SCAN+rVV10", "program": "dft", "known_error": "On compounds with a large volume per atom in our tests, it missed measured formation enthalpies by 0.06 eV per atom and volumes by 1.7% on average. Its competing phases and elements may have used any of our builds. Put on one zero, their energies agreed within 0.13 meV per atom in nine of ten, but about one magnetic run in fifty ended in another state."}, "notes": ["A learned potential took the relaxation's first steps, and DFT finished it. No distortion of lower symmetry was looked for, except any that an order of spins or orbitals brings, so the crystal may be unstable against one.", "The values with spin–orbit coupling rest on a further run, with no atom moved. All the others leave it out.", "The hull is built from a list of measured and predicted phases of these elements, in the same method. Most of those were relaxed by a learned potential and then loosely by DFT, which in a few left the potential's cell as it was.", "In our tests the cohesive energies of 22 transition metals missed by 0.4 eV per atom on average, and a compound carries its elements' errors in proportion.", "A label such as Cu1 counts that element's sites, in the structure's order.", "The formation energy is relative to fcc Cu, ω-Zr (lower in r²SCAN+rVV10 than its usual form) and trigonal Te.", "Our list of phases has no other structure of this formula, so none was compared.", "r²SCAN+rVV10 puts Cu's and Ag's filled d levels too high, so such a compound's gap is typically 0.6 to 1.1 eV too narrow, and can close."], "structure": {"cell": {"a": 5.987, "c": 12.25}, "sites": [["Cu", "4c", 0, 0.5, 0], ["Cu", "4e", 0, 0, 0.2343], ["Zr", "2a", 0, 0, 0], ["Te", "8i", 0.2355, 0.2355, 0.3716]], "relaxed_in": "r²SCAN+rVV10", "before_relaxation": {"source": "a calculated one from the Alexandria database", "space_group": "I-42m", "cell": {"a": 6.06, "c": 12.417}, "sites": [["Cu", "4c", 0, 0.5, 0], ["Cu", "4e", 0, 0, 0.2332], ["Zr", "2a", 0, 0, 0], ["Te", "8i", 0.236, 0.236, 0.3722]]}}, "values": {"formation_energy_eV_per_atom": -0.36, "energy_above_hull_meV_per_atom": 58, "cohesive_energy_eV_per_atom": 3.97, "band_gap_eV": 1.31, "gap_is_direct": false, "least_direct_gap_eV": 1.56, "density_g_per_cm3": 6.47, "volume_Å3_per_atom": 24.4, "magnetic_order": "none", "formation_energy_with_spin_orbit_eV_per_atom": -0.353, "band_gap_with_spin_orbit_eV": 1.24, "least_direct_gap_with_spin_orbit_eV": 1.49, "dimensions_of_bonding": 3, "is_polar": false, "nearest_neighbours_Å": {"Cu–Te": 2.59, "Zr–Te": 2.74}, "neighbours": {"Cu1": "4 Te at 2.64 Å and 2 Zr at 2.99 Å [CuTe₄ tetrahedron, angles 106 to 115°]", "Cu2": "4 Te (2 at 2.59 and 2 at 2.61 Å) and 1 Zr at 2.87 Å [CuTe₄ tetrahedron, angles 100 to 120°]", "Zr": "4 Te at 2.74 Å and 6 Cu (2 at 2.87 and 4 at 2.99 Å) [ZrTe₄ tetrahedron]", "Te": "4 Cu (1 at 2.59, 1 at 2.61 and 2 at 2.64 Å) and 1 Zr at 2.74 Å"}, "lowest_mixture_of_other_formulas": [{"formula": "Cu2ZrTe3", "space_group": "C2/m", "share_of_atoms": 0.667, "formation_energy_eV_per_atom": -0.595, "structure_is_from": "the Materials Project"}, {"formula": "Cu7Te4", "space_group": "P-3m1", "share_of_atoms": 0.306, "formation_energy_eV_per_atom": -0.071, "structure_is_from": "OQMD"}, {"formula": "Cu", "share_of_atoms": 0.028}], "energy_above_that_mixture_meV_per_atom": 58}, "notes_on_the_results": {"notes": ["Through its 4 Te, Cu1 shares edges with 2 Zr, and corners with 12 Cu (Cu–Te–Cu 105 to 115°). Through its 4 Te, Cu2 shares an edge with 1 Zr, and corners with 12 Cu (Cu–Te–Cu 105 to 115°) and 2 Zr. Through its 4 Te, Zr shares edges with 6 Cu, and corners with 4 Cu.", "The relaxed crystal is itself among the listed phases, one from Alexandria.", "No moments survive from a start with parallel spins.", "The band gap is indirect, from Γ to the zone-boundary point k = (0, 0, 1). The least direct gap lies at a point near k = (0, 0, 0.4). Here k is in the reciprocal axes of the conventional cell."]}, "run_times": {"relaxation_and_ground_state": ["The learned potential PET-MAD, first guess at the structure, which DFT may not use (9 atoms): 12 s on 4 vCPUs (AMD EPYC).", "r²SCAN+rVV10 single point, 3 runs (9 atoms): from 5 s (32 k-points) to 14 s (200 k-points) on 4 vCPUs, summing to 30 s.", "r²SCAN+rVV10 relaxation (9 atoms, 75 k-points, 5 steps): 13 s on 4 vCPUs (AMD EPYC 9R45).", "r²SCAN+rVV10 single point with band energies, 2 runs (9 atoms, 75 k-points): 15 s (bands at 49 k-points) and 15 s (bands at 18 k-points) on 4 vCPUs.", "r²SCAN+rVV10+SOC single point with band energies (9 atoms, 32 k-points, bands at 10 k-points): 10 s on 16 vCPUs (AMD EPYC).", "Together these used 8.3 vCPU-minutes."]}}